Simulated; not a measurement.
{"formula": "V5S2Se2", "space_group": "I4/m", "property": "random alloy", "of": {"alloy": "V5(S1-xSex)4", "x": 0.5}, "method": {"name": "r²SCAN on a special quasirandom cell of 54 atoms, at 0 K and without the entropy of mixing", "program": "The DFT code, and icet 4.0 for the arrangement", "known_error": "We have no test on such alloys, and in our tests on eight alloys of two metals, the mixing energy missed the measured or fitted one by 17 meV per atom on average, and by 48 in Cu–Au."}, "notes": ["In our tests on metals, r²SCAN made strong magnets' moments 14% too large on average, and gave moments to many that have no magnetic order, which can also shift a mixing energy.", "Without a U, r²SCAN's gap in a compound with moments on an open d shell can be several times too narrow, or missing.", "The distances are means over each shared site's 6 nearest atoms in the structure that is given, and leave out any bond that the cell has formed since.", "The formation energy is relative to bcc V, orthorhombic S₈ and trigonal Se."], "caution": "Some of these results are doubtful; see the notes after them.", "values": {"mixing_energy_meV_per_atom": 13.4, "interaction_parameter_eV_per_shared_site": 0.121, "formation_energy_eV_per_atom": -0.964, "net_spin_moment_μB_per_atom": 0.0, "mean_sizes_of_spin_moments_in_atomic_spheres_μB": {"V": 1.84}, "density_g_per_cm3": 5.09, "volume_Å3_per_atom": 17.28, "volume_above_vegards_law_percent": 4.6, "mean_lengths_of_the_given_structures_bonds_Å": {"V–S": 2.51, "V–Se": 2.61}}, "structure": {"cell": {"a": 9.169, "c": 3.709}, "sites": [["V", "2a", 0, 0, 0], ["V", "8h", 0.3147, 0.3912, 0], [{"S": 0.5, "Se": 0.5}, "8h", 0.069, 0.2651, 0]], "relaxed_in": "r²SCAN", "starting_structure": "one between the relaxed V5S4 and V5Se4, both begun in the structure of V5S4, which is a measured one from the Crystallography Open Database"}, "ground_state": {"method": "r²SCAN", "program": "dft", "energy_above_hull_meV_per_atom": 93}, "notes_on_the_results": {"notes": ["Those differ slightly, which adds to the error of any difference between the runs, and can by itself fail a check.", "The cell didn't keep the structure that is given, since the atoms of one kind of site moved 0.16 Å together, so its values are those of a distorted form.", "Among measured and predicted phases the hull is of VS (P6_3/mmc), VSe (P6_3/mmc) and V, and lies 80 meV per atom below the end members in this structure, from which the mixing energy is taken.", "The mixing energy takes the end members on the cell's own k-points, and would be 13.4 meV per atom with them on their usual meshes. In our tests on small cells of metals, the k-points left errors of up to 4 meV per atom in the mixing energy.", "The cell's spins were started in the antiferromagnetic order that was found for V5Se4. No other start was tried, so a lower state may exist, and a real alloy's spins may be disordered. The mixing energy is taken from each end member's own lowest state, which for V5S4 is antiferromagnetic.", "The structure is the supercell's average, in V5S4's symmetry, and the atoms lie up to 0.22 Å from its sites. A learned potential took the relaxation's first steps, and DFT finished it."]}, "run_times": {"this_property": ["r²SCAN single point, 5 runs (9 atoms): from 8 s (375 k-points, light settings) to 23 s (375 k-points, spin-polarised, light settings) on 4 vCPUs (AMD EPYC), summing to 67 s.", "r²SCAN single point, 10 runs (spin-polarised): from 6 s (18 atoms, 162 k-points, light settings) to 24 s (18 atoms, 192 k-points, light settings) on 16 vCPUs (AMD EPYC), summing to 2.4 min.", "r²SCAN relaxation, 5 runs (spin-polarised): from 14 s (18 atoms, 144 k-points, 7 steps) to 21 s (9 atoms, 324 k-points, 8 steps) on 16 vCPUs, summing to 90 s.", "r²SCAN single point, 6 runs (spin-polarised, light settings): from 15 s (9 atoms, 360 k-points) to 14 min (18 atoms, 324 k-points) on 16 vCPUs, summing to 17 min.", "r²SCAN single point, 7 runs (9 atoms, spin-polarised): from 18 s (81 k-points) to 58 s (320 k-points, light settings) on 4 vCPUs (AMD EPYC), summing to 5.0 min.", "r²SCAN single point with band energies (18 atoms, 324 k-points, bands at 125 k-points, spin-polarised): 41 s on 16 vCPUs (Intel Xeon).", "The learned potential PET-OMat, first guess at the structure, which DFT may not use (9 atoms): 8 s on 4 vCPUs (Intel Xeon).", "r²SCAN relaxation, 14 runs (spin-polarised): from 12 s (9 atoms, 320 k-points, 3 steps) to 4.7 min (54 atoms, 48 k-points, 4 steps) on 16 vCPUs (AMD EPYC), summing to 10 min.", "r²SCAN single point, 6 runs (9 atoms, light settings): from 9 s (324 k-points) to 15 s (320 k-points, spin-polarised) on 4 vCPUs (AMD EPYC), summing to 83 s.", "r²SCAN single point, 28 runs (spin-polarised): from 7 s (9 atoms, 320 k-points, light settings) to 6.6 min (54 atoms, 120 k-points) on 16 vCPUs (AMD EPYC), summing to 16 min.", "r²SCAN single point with band energies, 2 runs (18 atoms, 324 k-points, spin-polarised): 38 s (bands at 30 k-points) and 82 s (bands at 205 k-points) on 16 vCPUs (AMD EPYC).", "The learned potential PET-OMat, relaxations of the shaken end members, with the choice of their supercell (54 atoms): 22 s on 4 vCPUs (Intel Xeon).", "icet and the learned potential PET-OMat, search for a special quasirandom structure, and its relaxation to start DFT from (54 atoms): 29 s on 4 vCPUs (Intel Xeon).", "r²SCAN relaxation, unconverged (54 atoms, 48 k-points, spin-polarised, 6 steps): 13 min on 16 vCPUs (AMD EPYC).", "Together these used 17 vCPU-hours.", "Its runs, timed or not, include those on its pure end members."]}}